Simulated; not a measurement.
{"formula": "Ti5NbSn2", "space_group": "I4/mmm", "property": "magnetic ground state among collinear orders", "method": {"name": "r²SCAN", "program": "dft", "known_error": "On metals with no moment on V to Ni or in an f shell in our tests, it told rightly whether a magnet has a net moment or is an antiferromagnet in 4 of 7, gave moments to 7 of 18 that have no magnetic order, and made weak magnets' moments several times too large. Its competing phases and elements may have used any of our builds. Put on one zero, their energies agreed within 0.13 meV per atom in nine of ten, but about one magnetic run in fifty ended in another state."}, "notes": ["The moments are spins alone, and a site's is that within a sphere whose radius is about 0.4 of its atom's shortest bond.", "A label such as Ti1 counts that element's sites, in the structure's order.", "The values with spin–orbit coupling rest on a further run, with no atom moved and the spins started along c. All the others leave it out.", "r²SCAN can give a metal moments that are too large, or that the real one lacks, and can choose the wrong order."], "caution": "Some of these results are doubtful; see the notes after them.", "values": {"magnetic_order": "ferromagnetic", "kind_of_order_is_decided_in_this_method": true, "net_moment_μB_per_formula_unit": 2.39, "magnetisation_T": 0.19, "site_moments_μB": {"Ti1": 1.16, "Ti2": 0.22, "Nb": -0.13}, "spin_polarisation_at_fermi_level_percent": -30, "with_spin_orbit": {"sizes_of_spin_moments_μB": {"Ti": {"from": 0.21, "to": 1.17}, "Nb": 0.15}, "net_spin_moment_μB_per_formula_unit": 2.33}, "without_it_on_the_same_k_points": {"sizes_of_spin_moments_μB": {"Ti": {"from": 0.21, "to": 1.17}, "Nb": 0.15}, "net_spin_moment_μB_per_formula_unit": 2.33}, "list_of_orders": [{"order": "parallel spins", "energy_meV_per_magnetic_atom": 0}, {"order": "spins opposed in 1/4 of the Ti1–Ti1 pairs at 5.77 Å and 1/4 at 6.20 Å", "energy_meV_per_magnetic_atom": 34}, {"order": "spins opposed in half of the Ti1–Ti1 pairs at 5.77 Å and half at 6.20 Å", "energy_meV_per_magnetic_atom": 78}, {"order": "spins opposed in half of the Ti1–Ti1 pairs at 5.77 Å and all at 6.20 Å", "energy_meV_per_magnetic_atom": 79}, {"order": "spins opposed in all of the Ti1–Ti1 pairs at 5.77 Å and none at 6.20 Å", "energy_meV_per_magnetic_atom": 100}]}, "structure": {"cell": {"a": 6.197, "c": 7.506}, "sites": [["Ti", "2a", 0, 0, 0], ["Ti", "8f", 0.25, 0.25, 0.25], ["Nb", "2b", 0, 0, 0.5], ["Sn", "4c", 0, 0.5, 0]], "relaxed_in": "r²SCAN", "starting_structure": "a calculated one from the Alexandria database"}, "ground_state": {"method": "r²SCAN", "program": "dft", "energy_above_hull_meV_per_atom": 40}, "notes_on_the_results": {"notes": ["By their coarse meshes of k-points, the list's energies can be several meV off.", "The polarisation is averaged over about 0.1 eV, and is negative since it favours the minority spin.", "Another structure of this formula, one from OQMD in space group P-4m2, lies 11 meV per atom below the crystal.", "This is the lowest state found from six collinear starts. The list's distances and energies, per magnetic atom, are from rougher runs with fewer k-points, on the structure relaxed from parallel spins. With the two compared states relaxed and with the full k-points, the best other state of short period (spins opposed in half of the pairs at 5.77 Å and all at 6.20 Å) lies 76 meV per magnetic atom higher. An order that turns over less often, as with two layers up and two down, or unevenly, as with one spin in four, lies closer to parallel spins, at +36 meV per magnetic atom with the full k-points, but isn't counted as the best other state. The list leaves out the state without moments, which lies at +202. The atoms that count as magnetic here are 1/5 of the Ti."]}}